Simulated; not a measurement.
{"formula": "Mg2Ir3Ge", "space_group": "R-3m", "property": "relaxed structure and formation energy", "method": {"name": "r²SCAN", "program": "dft", "known_error": "On alloys and other crystals with few anions or none in our tests, it missed measured formation enthalpies by 0.05 eV per atom and volumes by 1.5% on average. Its competing phases and elements may have used any of our builds. Put on one zero, their energies agreed within 0.13 meV per atom in nine of ten, but about one magnetic run in fifty ended in another state."}, "notes": ["A learned potential took the relaxation's first steps, and DFT finished it. No distortion of lower symmetry was looked for, except any that an order of spins or orbitals brings, so the crystal may be unstable against one.", "The values with spin–orbit coupling rest on a further run, with no atom moved. All the others leave it out.", "The hull is built from a list of measured and predicted phases of these elements, in the same method. Most of those were relaxed by a learned potential and then loosely by DFT, which in a few left the potential's cell as it was.", "In our tests the cohesive energies of 22 transition metals missed by 0.4 eV per atom on average, and a compound carries its elements' errors in proportion.", "The states at the Fermi level are averaged over about 0.1 eV.", "The formation energy is relative to hcp Mg, fcc Ir and diamond Ge."], "values": {"formation_energy_eV_per_atom": -0.365, "energy_above_hull_meV_per_atom": 75, "cohesive_energy_eV_per_atom": 5.14, "band_gap_eV": 0.0, "states_at_fermi_level_per_eV_per_atom": 0.8, "unenhanced_sommerfeld_coefficient_mJ_per_K2_per_mol_of_atoms": 1.88, "density_g_per_cm3": 12.04, "volume_Å3_per_atom": 16.05, "magnetic_order": "none", "formation_energy_with_spin_orbit_eV_per_atom": -0.36, "band_gap_with_spin_orbit_eV": 0.0, "states_at_fermi_level_with_spin_orbit_per_eV_per_atom": 0.88, "dimensions_of_bonding": 3, "is_polar": false, "nearest_neighbours_Å": {"Ir–Ge": 2.47, "Mg–Ir": 2.87}, "neighbours": {"Mg": "9 Ir (3 at 2.87 and 6 at 3.05 Å), 4 Mg (1 at 2.88 and 3 at 3.25 Å) and 3 Ge at 3.14 Å", "Ir": "2 Ge at 2.47 Å, 4 Ir at 2.69 Å and 6 Mg (2 at 2.87 and 4 at 3.05 Å)", "Ge": "6 Ir at 2.47 Å and 6 Mg at 3.14 Å [distorted icosahedron]"}, "lowest_mixture_of_other_formulas": [{"formula": "Mg2Ir3", "space_group": "C2/m", "share_of_atoms": 0.521, "formation_energy_eV_per_atom": -0.377, "structure_is_from": "the Materials Project"}, {"formula": "Mg4Ir7Ge6", "space_group": "Im-3m", "share_of_atoms": 0.354, "formation_energy_eV_per_atom": -0.48, "structure_is_from": "Alexandria"}, {"formula": "MgIrGe", "space_group": "Pnma", "share_of_atoms": 0.125, "formation_energy_eV_per_atom": -0.531, "structure_is_from": "OQMD"}], "energy_above_that_mixture_meV_per_atom": 68}, "structure": {"cell": {"a": 5.374, "c": 11.55}, "sites": [["Mg", "6c", 0, 0, 0.3755], ["Ir", "9d", 0.5, 0, 0.5], ["Ge", "3a", 0, 0, 0]], "relaxed_in": "r²SCAN", "before_relaxation": {"source": "a calculated one from the Alexandria database", "space_group": "R-3m", "cell": {"a": 5.424, "c": 11.647}, "sites": [["Mg", "6c", 0, 0, 0.3753], ["Ir", "9d", 0.5, 0, 0.5], ["Ge", "3a", 0, 0, 0]]}}, "notes_on_the_results": {"notes": ["The crystal lies 75 meV per atom above another structure of this formula, one from our own calculations in space group P-3m1. That structure has a formation energy of −0.440 eV per atom and 14.2 Å³ per atom, and is listed with 6 atoms in its primitive cell. On its own mesh of k-points, that structure's gap is zero in r²SCAN.", "Weak moments appear on a coarse mesh of k-points, but the finest leaves only a net 0.08 μB in its cell of 6 atoms, which counts as a trace."]}, "run_times": {"relaxation_and_ground_state": ["The learned potential PET-MAD, first guess at the structure, which DFT may not use (6 atoms): 13 s on 4 vCPUs (AMD EPYC).", "r²SCAN single point, 13 runs: from 6 s (6 atoms, 7×7×7 k-mesh, light settings) to 78 s (6 atoms, 10×10×10 k-mesh, spin-polarised) on 4 vCPUs (Intel Xeon), summing to 4.2 min.", "r²SCAN single point, 3 runs (12 atoms, spin-polarised, light settings): from 14 s (200 k-points) to 17 s (216 k-points) on 16 vCPUs (Intel Xeon), summing to 46 s.", "r²SCAN relaxation, 2 runs (6 atoms, 500 k-points, spin-polarised): 19 s (4 steps) and 19 s (5 steps) on 16 vCPUs (Intel Xeon).", "r²SCAN single point with band energies (6 atoms, 8×8×8 k-mesh, bands at 247 k-points): 20 s on 4 vCPUs (Intel Xeon).", "r²SCAN single point with density of states (6 atoms, 6×6×6 k-mesh, 12×12×12 k-mesh for the density of states): 14 s on 4 vCPUs (Intel Xeon).", "r²SCAN+SOC single point with density of states (6 atoms, 6×6×6 k-mesh, 12×12×12 k-mesh for the density of states): 17 s on 16 vCPUs (Intel Xeon).", "Together these used 47 vCPU-minutes."]}}